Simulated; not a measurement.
{"formula": "C3H6N8Na2O4", "space_group": "P-1", "property": "band gap", "method": {"name": "HSE06, without phonons or spin–orbit coupling, but for the values that name the coupling", "program": "dft"}, "notes": ["HSE06's band edges were sought on its k-mesh, at points where the ground state's bands lie at or near their edges, and where its own levels pointed to a narrower gap. So a place that symmetry doesn't fix is usually taken from those bands, and is only rough.", "Coordinates of k are in the reciprocal axes of the conventional cell."], "structure": {"cell": {"a": 6.444, "b": 8.655, "c": 9.048, "alpha": 103.14, "beta": 91.44, "gamma": 105.41}, "sites": [["Na", "2i", 0.0792, 0.2111, 0.0638], ["Na", "2i", 0.4181, 0.2713, 0.375], ["C", "2i", 0.1864, 0.0654, 0.718], ["C", "2i", 0.2177, 0.956, 0.5754], ["C", "2i", 0.2462, 0.2445, 0.7365], ["O", "2i", 0.1085, 0.0063, 0.8226], ["O", "2i", 0.1433, 0.3868, 0.3019], ["O", "2i", 0.2607, 0.7776, 0.0335], ["O", "2i", 0.3838, 0.1242, 0.1242], ["N", "2i", 0.1894, 0.7939, 0.5629], ["N", "2i", 0.2243, 0.7341, 0.4209], ["N", "2i", 0.227, 0.3455, 0.869], ["N", "2i", 0.2698, -0.0041, 0.4435], ["N", "2i", 0.2721, 0.8546, 0.3494], ["N", "2i", 0.289, 0.4945, 0.8457], ["N", "2i", 0.3195, 0.331, 0.6335], ["N", "2i", 0.3443, 0.4869, 0.7039], ["H", "2i", 0.0128, 0.3399, 0.3483], ["H", "2i", 0.1739, 0.5069, 0.3379], ["H", "2i", 0.2663, 0.6659, 0.9757], ["H", "2i", 0.2699, 0.784, 0.1436], ["H", "2i", 0.3391, 0.0045, 0.0908], ["H", "2i", 0.5016, 0.1576, 0.0619]], "relaxed_in": "r²SCAN+rVV10", "starting_structure": "a measured one from the Crystallography Open Database"}, "values": {"band_gap_eV": 4.36, "gap_type": "indirect", "valence_top_at": "zone-boundary point k = (0, 0.5, −0.5)", "conduction_bottom_at": "zone-boundary point k = (0.5, −0.5, 0)", "least_direct_gap_eV": 4.45, "least_direct_gap_at": "near k = (−0.33, 0.25, 0.17)", "band_gap_with_spin_orbit_eV": 4.36}, "ground_state": {"method": "r²SCAN+rVV10", "program": "dft", "energy_above_hull_meV_per_atom": 222, "band_gap_eV": 3.3, "magnetic_order": "none"}, "notes_on_the_results": {"notes": ["Spin–orbit coupling doesn't change the gap in r²SCAN on this structure, and so is taken not to change HSE06's."], "on_the_method": {"known_error": "In our tests on crystals other than halides to which it gave 4 to 6 eV, HSE06 missed 14 measured band gaps by 0.4 eV on average, nearly always too narrow, and 28 edges of absorption by as much, either way."}}, "run_times": {"this_property": ["HSE06 single point with band energies (46 atoms, 12 k-points, bands at 7 k-points): 35 s on 16 vCPUs (AMD EPYC).", "r²SCAN single point, 2 runs (46 atoms): 8 s (24 k-points) and 19 s (80 k-points) on 16 vCPUs (AMD EPYC).", "r²SCAN single point with band energies, 2 runs (46 atoms, 24 k-points): 14 s (bands at 47 k-points) and 23 s (bands at 85 k-points) on 16 vCPUs (AMD EPYC).", "r²SCAN+SOC single point with band energies (46 atoms, 24 k-points, with a search for the band edges over many further k-points): 53 s on 16 vCPUs (AMD EPYC).", "Together these used 41 vCPU-minutes.", "Of these, the runs added for a study of the band edges with spin–orbit coupling (methods run: r²SCAN, r²SCAN+SOC) used 31 vCPU-minutes.", "A calculation may also rest on runs that weren't added for it."]}}